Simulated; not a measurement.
{"material": "amorphous Zn₅₈Sn₂₆In₁₆ oxide", "nominal_atomic_percent": {"In": 6.84, "O": 57.26, "Sn": 11.11, "Zn": 24.79}, "how_its_cells_were_made": "The learned potential PET-MAD-S 1.6 cooled 6 melts of about 100 atoms (starting temperature 3100 to 3800 K) at 67 to 84 K/ps, with its pressure corrected to DFT's, to 45% of their starting temperature, and then to 300 K in a few ps. VASP, in r²SCAN+rVV10 without spin, then relaxed each glass's atoms and volume at 0 K. Springs kept the hot anions from pairing. So fast a quench leaves more disorder than a real glass has, and the composition may really crystallise or unmix.", "cells": 6, "density": {"method": "The volume that VASP's r²SCAN+rVV10 gave after the learned potential's quench.", "known_error": "It was 4% from the measured density (root mean square) in 45 oxide glasses and dense films.", "g_per_cm3": 6.12}, "thermal_conductivity": {"method": "Calculated by the harmonic theory of Allen and Feldman, in r²SCAN+rVV10 without spin, by our plane-wave PAW DFT code. That relaxed each cell's atoms again at its volume, to 0.003 eV/Å, and found its force constants by perturbation theory, at 500 eV and Γ. They were interpolated to 4×4×4 wavevectors, with the long-ranged forces of the Born charges. A mode's diffusivity sums its couplings to the others by the heat flux, and we gave that sum's delta function a Gaussian's standard deviation of 0.95 to 0.99 meV, which is four spacings of the lower half of the modes. The modes have Bose–Einstein statistics, and the structure is frozen at every temperature. Anharmonicity, the long free paths of sound waves, any electrons' heat and a film's interfaces are left out.", "known_error": "It usually reads low, and it failed its check on films. For about 55 bulk oxide glasses at room temperature, it gave a median 0.8 of the measured value, and 0.65 to 1.1 for eight in ten. About a quarter of those were measured as diffusivities, which we multiplied by our own heat capacities. For 19 oxide and nitride films the median was 0.8 too, but that range was 0.5 to 1.6, and it predicted the changes between one laboratory's films no better than assuming none. In–Zn and In–Ga–Zn oxides read 0.45 to 0.75, and no oxide of Hf or Zr could be checked. Other temperatures are nearly unchecked, and the cold values can be much lower still, as Si₃N₄'s was at 100 K.", "numerical_tests": "In tests on three to fourteen oxide cells each, other k-points, a higher cutoff or HSE06 moved the value at 300 K by under 2%. Twice the atoms moved Al₂O₃'s by 2%, and SiO₂'s by −1 ± 8%. VASP's force constants, with our own sum, agreed within 3% in two cells.", "cautions": ["Some of these results are doubtful; see the notes after them."], "at_300_k_w_per_m_k": 0.786, "its_standard_error_over_the_cells": 0.02, "by_cell_at_300_k_w_per_m_k": {"1": 0.75, "2": 0.776, "3": 0.777, "4": 0.836, "5": 0.834, "6": 0.744}, "thermal_diffusivity_at_300_k_mm2_per_s": 0.302, "by_temperature_w_per_m_k": {"100 K": 0.456, "150 K": 0.59, "200 K": 0.681, "250 K": 0.744, "300 K": 0.786, "400 K": 0.837, "500 K": 0.865, "600 K": 0.881}, "notes_on_the_results": {"cautions": ["In cells 3, 5 and 6, the Bragg reflections are near or over our limit for a glass, so there may be some crystalline order."]}}, "minimum_thermal_conductivity": {"method": "Cahill and Pohl's formula, for comparison, with the speeds of sound from Voigt's averages of VASP's r²SCAN+rVV10 elastic constants. For those a learned potential proposed how the ions follow a strain.", "known_error": "For about 75 oxides and nitrides, the value at 300 K was a median 1.0 times the measured one, and 0.7 to 1.6 for eight in ten. Such cells' Young's moduli average about a fifth under the measured ones, so the speeds are probably a tenth low.", "longitudinal_and_transverse_speeds_km_per_s": [5.06, 2.54], "at_300_k_w_per_m_k": 0.93, "at_high_temperature_w_per_m_k": 1.0}, "thermodynamics": {"method": "Our harmonic sums over the same r²SCAN+rVV10 modes of our DFT code, at constant volume.", "known_error": "They weren't checked against measurements. They leave out anharmonicity, expansion, the glass transition and the configurational entropy.", "heat_capacity_j_per_g_k": {"100 K": 0.195, "150 K": 0.28, "200 K": 0.345, "250 K": 0.391, "300 K": 0.425, "400 K": 0.466, "500 K": 0.489, "600 K": 0.503}, "vibrational_entropy_at_300_k_j_per_k_and_mole_of_atoms": 22.3, "zero_point_energy_mev_per_atom": 61.2}, "vibrations": {"method": "Our sums over the same harmonic r²SCAN+rVV10 modes and Allen–Feldman diffusivities of our DFT code, with the cells pooled. A participation ratio is 1 where all atoms share a mode's energy equally.", "known_error": "They weren't checked against measurements. In four cells of various glasses, VASP's wavenumbers agreed within about 5 cm⁻¹ (root mean square). So small a cell describes the lowest band poorly, and overstates a localised mode's participation ratio.", "columns": ["per cent of the modes", "their mean diffusivity in mm²/s", "per cent of the conductivity at 300 K", "their mean participation ratio at Γ", "per cent of the infrared intensity at Γ, by the Born charges of every cell"], "by_wavenumber_per_cm": {"0 to 50": [1.9, 0.885, 6.9, 0.19, 0.3], "50 to 100": [9.9, 0.442, 18.1, 0.3, 1.1], "100 to 150": [12.9, 0.383, 20.1, 0.33, 2.1], "150 to 200": [10.1, 0.366, 14.6, 0.37, 3.4], "200 to 250": [8.6, 0.283, 9.3, 0.39, 5.1], "250 to 300": [7.2, 0.192, 5.0, 0.35, 7.0], "300 to 350": [6.1, 0.175, 3.7, 0.26, 12.4], "350 to 400": [6.0, 0.209, 4.0, 0.24, 14.1], "400 to 450": [6.3, 0.23, 4.3, 0.25, 18.0], "450 to 500": [6.9, 0.24, 4.6, 0.26, 13.4], "500 to 550": [6.6, 0.238, 4.0, 0.25, 7.8], "550 to 600": [6.1, 0.213, 3.0, 0.22, 5.3], "600 to 650": [4.9, 0.144, 1.5, 0.15, 4.2], "650 to 700": [3.5, 0.101, 0.7, 0.11, 3.1], "700 to 750": [2.2, 0.06, 0.2, 0.06, 2.0], "750 to 800": [0.8, 0.026, 0.0, 0.04, 0.6]}}, "dielectric_response": {"method": "Perturbation theory in r²SCAN+rVV10 by our DFT code, on a shifted 2×2×2 mesh, with the ions' part from the harmonic modes at Γ. One soft mode can dominate that part in a cell, so these are medians over every cell.", "known_error": "These weren't themselves checked against measurements. In 356 oxide cells both constants were a median 2% above those of a method in VASP, whose static constant erred by about 25% against measured oxides. That one was 1.6 to 1.8 times too high for five of nine films with much La or Zr, and only 0.4 to 0.6 of the four highest measured constants, those of Nb₂O₅, SrTa₂O₆, LaLuO₃ and a bismuth borate.", "electronic_dielectric_constant": 4.3, "static_dielectric_constant": 14.6, "mean_born_charges_e": {"In": 3.23, "O": -2.08, "Sn": 3.9, "Zn": 2.16}}, "run_times": ["r²SCAN+rVV10 relaxation, perturbation theory with a field and Allen–Feldman sums in our DFT code, 6 runs (96 to 103 atoms): 612 to 724 s each on 16 vCPUs (AMD EPYC)."]}